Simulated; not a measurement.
{"formula": "Sb5O7I", "space_group": "P2_1/c", "property": "orbital make-up of the electronic states", "method": {"name": "r²SCAN+rVV10, with Löwdin's projections of the states", "program": "our DFT code", "known_error": "In our tests on 61 crystals, our DFT code and VASP agreed within 0.05 eV on a centre and 1 point on a share nine times in ten, but another choice of orbitals often changes a share by 10 to 60% of itself, and typically moves a centre by 0.1 eV, or by 0.3 for an early metal's d and 0.7 for a metal's p."}, "notes": ["Our DFT code projects the states on free atoms' orbitals, made orthogonal by Löwdin's method, and our own script averages over energy, so counts and shares are approximate.", "A shell's centre is the mean energy of the middle 80% of its filled states, over all its element's atoms, and its marks are the means around their 10% and 90% points. Its count includes its share of the bonds, so a formally empty shell has one too.", "What a shell has below the lowest energy that is counted, as in the 2s bands of N, O and F, is left out, so its count can be short.", "Energies are from the valence-band top, and states are counted down to −12 eV, or −17 for Sb 5s. A shell may have gaps between its marks, so its centre is a mean and needn't be a level. Weight in a distant band can pull a mark far out, and the centre too.", "The shares of the highest filled and the lowest empty state are means over any states that are degenerate with them. Those within 0.3 eV can differ, since a flatter band nearby can outweigh that state.", "The rest of the states lies in shells that aren't named, such as most elements' outer s, or in no orbital, as between the atoms.", "These states are calculated without spin–orbit coupling, which would split I 5p and Sb 5p.", "The remaining notes are on the crystal's structure and ground state.", "The gap in r²SCAN+rVV10 is typically 20 to 30% too narrow, by our tests.", "With spin–orbit coupling a gap in r²SCAN+rVV10 is usually too narrow, so it needn't be nearer the real one than the gap without."], "caution": "The crystal's structure or ground state is in some doubt; see the notes after the results.", "structure": {"cell": {"a": 6.77, "b": 12.652, "c": 13.475, "beta": 121.19}, "sites": [["Sb", "4e", 0.0424, 0.2363, 0.0963], ["Sb", "4e", 0.3268, 0.241, 0.4332], ["Sb", "4e", 0.3263, 0.5506, 0.0814], ["Sb", "4e", 0.3308, 0.548, 0.5721], ["Sb", "4e", 0.3441, 0.7438, 0.2581], ["O", "4e", 0.0189, 0.6116, 0.5025], ["O", "4e", 0.102, 0.6709, 0.0418], ["O", "4e", 0.3383, 0.2479, 0.5869], ["O", "4e", 0.3964, 0.6681, 0.4948], ["O", "4e", 0.4578, 0.633, 0.7147], ["O", "4e", 0.4754, 0.6164, 0.004], ["O", "4e", 0.4804, 0.1383, 0.2766], ["I", "4e", 0.0318, 0.0051, 0.7446]], "relaxed_in": "r²SCAN+rVV10", "starting_structure": "a measured one from the Crystallography Open Database"}, "values": {"filled_shells": {"Sb 5s": {"electrons_per_atom": 1.5, "centre_eV": -6.31, "lower_mark_eV": -9.8, "upper_mark_eV": -1.0}, "Sb 5p": {"electrons_per_atom": 1.6, "centre_eV": -3.73, "lower_mark_eV": -6.2, "upper_mark_eV": -1.1}, "O 2p": {"electrons_per_atom": 5.0, "centre_eV": -3.46, "lower_mark_eV": -7.3, "upper_mark_eV": -1.3}, "I 5p": {"electrons_per_atom": 5.5, "centre_eV": -0.64, "lower_mark_eV": -2.3, "upper_mark_eV": -0.2}}, "shares_within_0.3_eV_of_the_valence_band_top_percent": {"I 5p": 70, "O 2p": 14, "Sb 5s": 9, "Sb 5p": 6, "the rest": 1}, "shares_within_0.3_eV_of_the_conduction_band_bottom_percent": {"Sb 5p": 70, "O 2p": 11, "Sb 5s": 2, "I 5p": 1, "the rest": 16}, "shares_of_the_highest_filled_state_percent": {"I 5p": 71, "O 2p": 14, "Sb 5s": 9, "Sb 5p": 5, "the rest": 1}, "shares_of_the_lowest_empty_state_percent": {"Sb 5p": 70, "O 2p": 14, "Sb 5s": 1, "the rest": 14}}, "ground_state": {"method": "r²SCAN+rVV10", "program": "our DFT code", "energy_above_hull_meV_per_atom": 4, "magnetic_order": "none"}, "notes_on_the_results": {"notes": ["The remaining notes are on the crystal's structure and ground state.", "The ground state's band edges weren't searched for again with spin–orbit coupling, so its gap with that may be too wide."]}, "run_times": {"this_property": ["Our DFT code, r²SCAN+rVV10 single point with density of states (52 atoms, 36 k-points, 200-point k-mesh for the density of states): 3.9 min on 16 vCPUs (AMD EPYC)."]}}